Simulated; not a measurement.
{"formula": "Ca2ZnPN", "space_group": "P2_1/m", "property": "dielectric response", "method": {"name": "r²SCAN perturbation theory, at 0 K", "program": "dft", "known_error": "In our tests against measurements, in r²SCAN, electronic permittivities of main-group and closed-shell compounds were typically 4% too high (65 crystals), and static ones under 20 were 4% off (85, mostly measured at room temperature)."}, "notes": ["In our tests on crystals that have gaps under 1.5 eV and no Pb or Bi, the electronic permittivity was up to 40% off.", "The indices and the reflectance, at normal incidence, hold well below the gap and above the vibrations, and the polarisability is by Clausius and Mossotti's relation. A single permittivity is a mean over directions, and the single index and the reflectance follow from the mean electronic permittivity. The principal indices are listed lowest first, and the birefringence is their spread.", "Tensors have x along a and y in the plane of a and b, and a Born tensor is that of the atom at its site's listed position, with a row for each direction of the field. An element's sites are numbered in the structure's order.", "The listed frequencies are harmonic, at Γ and transverse, with each degenerate set given once. Stability away from Γ wasn't calculated.", "The remaining notes are on the crystal's structure and ground state.", "The gap in r²SCAN is typically 20 to 30% too narrow, by our tests."], "caution": "Some of these results are doubtful; see the notes after them.", "structure": {"cell": {"a": 6.582, "b": 3.768, "c": 7.902, "beta": 107.37}, "sites": [["Ca", "2e", 0.1739, 0.25, 0.3755], ["Ca", "2e", 0.194, 0.25, 0.9657], ["Zn", "2e", 0.5264, 0.25, 0.7457], ["P", "2e", 0.6902, 0.25, 0.3029], ["N", "2e", 0.8301, 0.25, 0.8271]], "relaxed_in": "r²SCAN", "starting_structure": "a calculated one from the Alexandria database"}, "values": {"static_permittivity": 16.1, "electronic_permittivity": 7.29, "ionic_permittivity": 8.79, "refractive_index": 2.7, "principal_refractive_indices": [2.534, 2.696, 2.857], "birefringence": 0.323, "reflectance_below_the_gap": 0.211, "electronic_polarisability_Å3_per_formula_unit": 15.1, "static_permittivity_tensor": [[14.9, 0, 0], [0, 17.7, 0], [0, 0, 15.6]], "electronic_permittivity_tensor": [[7.16, 0, 0.28], [0, 8.16, 0], [0.28, 0, 6.53]], "born_charges_e": [{"site": "Ca1", "mean": 2.36, "tensor": [[2.37, 0, 0.07], [0, 2.31, 0], [-0.06, 0, 2.39]]}, {"site": "Ca2", "mean": 2.41, "tensor": [[2.48, 0, 0.12], [0, 2.21, 0], [0.16, 0, 2.54]]}, {"site": "Zn", "mean": 1.33, "tensor": [[1.51, 0, 0.41], [0, 2.04, 0], [0.39, 0, 0.43]]}, {"site": "P", "mean": -2.77, "tensor": [[-2.57, 0, -0.09], [0, -3.42, 0], [-0.06, 0, -2.33]]}, {"site": "N", "mean": -3.32, "tensor": [[-3.79, 0, -0.51], [0, -3.15, 0], [-0.42, 0, -3.02]]}], "infrared_active_frequencies_cm-1": [150, 151, 157, 170, 186, 212, 274, 291, 311, 321, 357, 602], "permittivity_that_each_adds": [0.31, 0.06, 0.07, 0.92, 1.52, 1.45, 0.14, 2.8, 0.16, 0.0, 0.79, 0.58], "other_optical_frequencies_cm-1": [82, 101, 132, 150, 154, 184, 184, 205, 217, 281, 303, 306, 321, 364, 627], "highest_polar_longitudinal_frequency_cm-1": 676}, "ground_state": {"method": "r²SCAN", "program": "dft", "energy_above_hull_meV_per_atom": 16, "magnetic_order": "none"}, "notes_on_the_results": {"notes": ["The k-mesh may be coarse for the vibrations. It wasn't refined further, since a small error in their forces would change the static permittivity by under 4%.", "Of the 8.79 that the ions add to the mean permittivity, 2.80 comes from the vibration at 291 cm⁻¹ (kinetic energy 54% N, 25% P and 12% Zn), 1.52 from that at 186 cm⁻¹ (60% P and 37% Ca) and 1.45 from that at 212 cm⁻¹ (55% Ca, 33% P and 11% Zn). The lowest vibration that adds 0.1 or more is at 150 cm⁻¹ (62% Ca and 30% Zn), and adds 0.31. The polar vibrations' mean frequency, weighted by what each adds and taken over inverse squares, is 226 cm⁻¹.", "The lowest optical vibration's kinetic energy is 66% Zn and 27% Ca, and the highest one's 92% N.", "The structure's symmetry forbids piezoelectricity."]}, "run_times": {"this_property": ["r²SCAN DFPT Γ-point phonons, permittivity and Born charges with their ground state (10 atoms, 80 k-points, 252-point k-mesh for the density and further k-points of its own for the field's response): 2.7 min on 16 vCPUs (Intel Xeon)."]}}